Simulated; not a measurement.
{"material": "amorphous Hf₅₂Sr₃₉Y₉ oxynitride with 7% N", "nominal_atomic_percent": {"Hf": 20.7, "N": 4.21, "O": 55.98, "Sr": 15.53, "Y": 3.58}, "how_its_cells_were_made": "The learned potential PET-MAD-S 1.6 cooled 6 melts of about 101 atoms (starting temperature 4400 to 4500 K) at 98 to 99 K/ps, with its pressure corrected to DFT's, to 45% of their starting temperature, and then to 300 K in a few ps. VASP, in r²SCAN+rVV10 without spin, then relaxed each glass's atoms and volume at 0 K. Springs kept the hot anions from pairing. So fast a quench leaves more disorder than a real glass has, and the composition may really crystallise or unmix.", "cell": "Number 4 of 6. One cell's values scatter about the glass's.", "atoms_in_the_cell": {"Hf": 21, "N": 4, "O": 58, "Sr": 16, "Y": 4}, "structure": {"method": "A learned potential's quench, last relaxed in r²SCAN+rVV10 by our DFT code.", "cubic_cell_side_angstrom": 11.619, "positions_angstrom": {"Hf": [[4.2, 4.02, 9.26], [1.47, 0.2, 7.9], [6.72, 7.04, 5.16], [3.75, 6.28, 6.26], [1.49, 2.69, 10.08], [10.18, 6.51, 5.79], [1.49, 0.1, 4.74], [6.45, 6.03, 11.48], [3.34, 3.75, 0.69], [9.4, 10.83, 0.51], [5.97, 4.13, 2.53], [9.27, 7.42, 11.05], [4.15, 1.44, 6.96], [10.19, 1.56, 9.99], [4.54, 9.43, 5.45], [3.02, 10.31, 2.14], [7.44, 1.57, 8.5], [7.19, 11.1, 6.01], [8.61, 6.08, 2.51], [7.05, 10.36, 9.97], [3.46, 9.44, 8.38]], "N": [[2.24, 1.35, 6.21], [0.46, 0.9, 9.53], [2.85, 2.5, 8.6], [2.44, 4.64, 10.61]], "O": [[4.51, 11.16, 1.17], [4.32, 2.99, 2.34], [10.84, 6.49, 10.18], [9.9, 1.2, 0.46], [4.7, 7.45, 4.64], [5.78, 5.82, 6.53], [8.31, 6.63, 6.41], [10.19, 6.35, 1.27], [7.51, 11.08, 8.1], [4.87, 3.1, 11.03], [0.21, 1.42, 4.06], [3.43, 11.51, 8.46], [11.08, 5.06, 6.91], [10.73, 8.09, 4.49], [7.98, 6.05, 10.14], [7.26, 10.96, 4.01], [9.56, 1.7, 8.05], [9.16, 10.6, 5.9], [1.93, 7.18, 6.18], [1.47, 9.8, 3.85], [2.8, 10.01, 6.27], [2.27, 2.04, 0.17], [2.76, 8.11, 9.69], [7.83, 7.31, 0.91], [7.52, 1.47, 6.35], [1.36, 10.54, 1.02], [6.95, 2.53, 2.86], [1.39, 7.18, 0.61], [4.38, 8.12, 7.23], [4.72, 5.42, 1.18], [7.48, 10.56, 0.43], [9.26, 11.32, 10.09], [5.66, 2.69, 8.08], [3.19, 5.21, 7.84], [6.51, 0.73, 10.12], [3.04, 5.0, 4.92], [2.68, 0.56, 3.17], [7.86, 7.73, 3.54], [10.89, 7.89, 7.18], [5.59, 7.77, 11.39], [7.44, 4.72, 1.26], [10.04, 10.51, 2.38], [0.18, 11.18, 6.36], [5.13, 11.35, 6.18], [1.81, 4.45, 1.88], [5.22, 5.68, 9.88], [6.71, 5.35, 3.9], [11.21, 3.46, 10.37], [5.27, 9.72, 9.38], [4.46, 10.05, 3.65], [3.53, 8.42, 1.62], [10.31, 9.11, 11.62], [8.33, 2.75, 9.92], [4.66, 2.42, 5.32], [6.6, 8.98, 5.91], [9.66, 5.48, 4.06], [8.27, 8.72, 9.7], [1.3, 9.82, 8.39]], "Sr": [[5.28, 0.79, 3.39], [0.48, 1.07, 1.66], [9.9, 9.96, 8.09], [4.16, 0.66, 10.72], [0.03, 8.6, 2.19], [7.39, 2.1, 0.38], [2.58, 2.94, 3.87], [6.01, 9.08, 1.8], [1.03, 6.66, 8.45], [6.45, 7.37, 8.48], [10.01, 1.28, 5.7], [9.57, 4.7, 8.92], [1.56, 3.81, 6.7], [2.87, 6.54, 3.02], [0.9, 9.31, 10.72], [6.59, 3.64, 5.8]], "Y": [[0.37, 5.38, 0.27], [3.51, 7.05, 11.38], [9.01, 9.59, 4.02], [0.77, 8.94, 5.9]]}}, "density": {"method": "The volume that VASP's r²SCAN+rVV10 gave after the learned potential's quench.", "known_error": "It was 4% from the measured density (root mean square) in 45 oxide glasses and dense films.", "g_per_cm3": 6.87}, "thermal_conductivity": {"method": "Calculated by the harmonic theory of Allen and Feldman, in r²SCAN+rVV10 without spin, by our plane-wave PAW DFT code. That relaxed the cell's atoms again at its volume, to 0.003 eV/Å, and found its force constants by perturbation theory, at 500 eV and Γ. They were interpolated to 4×4×4 wavevectors, with the long-ranged forces of the Born charges. A mode's diffusivity sums its couplings to the others by the heat flux, and we gave that sum's delta function a Gaussian's standard deviation of 0.92 meV, which is four spacings of the lower half of the modes. The modes have Bose–Einstein statistics, and the structure is frozen at every temperature. Anharmonicity, the long free paths of sound waves, any electrons' heat and a film's interfaces are left out.", "known_error": "It usually reads low, and it failed its check on films. For about 55 bulk oxide glasses at room temperature, it gave a median 0.8 of the measured value, and 0.65 to 1.1 for eight in ten. About a quarter of those were measured as diffusivities, which we multiplied by our own heat capacities. For 19 oxide and nitride films the median was 0.8 too, but that range was 0.5 to 1.6, and it predicted the changes between one laboratory's films no better than assuming none. In–Zn and In–Ga–Zn oxides read 0.45 to 0.75, and no oxide of Hf or Zr could be checked. Other temperatures are nearly unchecked, and the cold values can be much lower still, as Si₃N₄'s was at 100 K.", "at_300_k_w_per_m_k": 0.667, "along_x_y_and_z_at_300_k_w_per_m_k": [0.693, 0.622, 0.685], "by_temperature_w_per_m_k": {"100 K": 0.374, "150 K": 0.49, "200 K": 0.572, "250 K": 0.628, "300 K": 0.667, "400 K": 0.713, "500 K": 0.739, "600 K": 0.753}}, "dielectric_response": {"method": "Perturbation theory in r²SCAN+rVV10 by our DFT code, on a shifted 2×2×2 mesh, with the ions' part from the harmonic modes at Γ. One soft mode can dominate that part in a cell.", "known_error": "These weren't themselves checked against measurements. In 356 oxide cells both constants were a median 2% above those of a method in VASP, whose static constant erred by about 25% against measured oxides. That one was 1.6 to 1.8 times too high for five of nine films with much La or Zr, and only 0.4 to 0.6 of the four highest measured constants, those of Nb₂O₅, SrTa₂O₆, LaLuO₃ and a bismuth borate.", "electronic_dielectric_constant": 3.83, "static_dielectric_constant": 15.5, "mean_born_charges_e": {"Hf": 4.46, "N": -2.94, "O": -2.36, "Sr": 2.53, "Y": 3.67}}, "run_times": ["r²SCAN+rVV10 relaxation, perturbation theory with a field and Allen–Feldman sums in our DFT code (103 atoms): 1,014 s on 16 vCPUs (AMD EPYC)."]}